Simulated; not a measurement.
{"formula": "HfTa5Nb4", "space_group": "P4/mmm", "property": "plasma frequency and Fermi velocity", "method": {"name": "r²SCAN", "program": "The DFT code and BoltzTraP2 26.3.1", "known_error": "In our tests on 28 metals, its plasma frequencies missed the measured ones by 13% in the median and were mostly too high, most of all in the magnets Fe and FeSn, at 1.7 and 2.6 times the measured."}, "notes": ["BoltzTraP2 interpolated the bands from 1890 irreducible k-points. The sums over the Fermi surface are at 300 K, without spin–orbit coupling. The plasma frequency is Drude's, unscreened. All electrons are taken to have one mean free path λ, which isn't calculated. Correlations that make electrons heavier are left out."], "structure": {"cell": {"a": 3.316, "c": 16.783}, "sites": [["Hf", "1a", 0, 0, 0], ["Ta", "1d", 0.5, 0.5, 0.5], ["Ta", "2h", 0.5, 0.5, 0.1126], ["Ta", "2h", 0.5, 0.5, 0.303], ["Nb", "2g", 0, 0, 0.2049], ["Nb", "2g", 0, 0, 0.4022]], "relaxed_in": "r²SCAN", "starting_structure": "a calculated one from the Alexandria database"}, "values": {"plasma_frequency_eV": 6.47, "rms_fermi_velocity_1e5_m_per_s": 4.76, "resistivity_times_mean_free_path_1e-16_ohm_m2": 5.92, "lowest_plasma_frequency_eV": 4.4, "highest_plasma_frequency_eV": 7.29, "resistivity_times_mean_free_path_along_best_axis_1e-16_ohm_m2": 4.61, "resistivity_times_mean_free_path_along_worst_axis_1e-16_ohm_m2": 13.6}, "ground_state": {"method": "r²SCAN", "program": "dft", "energy_above_hull_meV_per_atom": 42, "magnetic_order": "none"}, "notes_on_the_results": {"notes": ["The plasma frequency is 7.29 eV in the ab plane and 4.40 along c, with a root mean square of 6.47. On their own k-mesh, these sums have 1.31 states per eV and atom at the Fermi level.", "The resistivity times λ is 4.61 × 10⁻¹⁶ Ω m² in the ab plane and 13.6 along c, with a harmonic mean of 5.92."]}, "run_times": {"this_property": ["r²SCAN single point with band energies (10 atoms, 288 k-points, bands at 56 k-points): 23 s on 4 vCPUs (AMD EPYC).", "r²SCAN single point with band energies, 9 runs (10 atoms, 288 k-points): from 10 s (bands at 128 k-points) to 30 s (bands at 945 k-points) on 16 vCPUs (AMD EPYC), summing to 3.0 min.", "BoltzTraP2, band interpolation and Boltzmann transport, 5 runs (10 atoms, 15 bands): from 12 s (128 irreducible k-points) to 57 s (1,890 irreducible k-points) on 4 vCPUs (AMD EPYC), summing to 2.0 min.", "Together these used 57 vCPU-minutes."]}}